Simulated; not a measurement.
{"material": "amorphous B₄₇N₄₆C₇ at 3.114 g/cm³", "nominal_atomic_percent": {"B": 47.0, "C": 7.0, "N": 46.0}, "how_its_cells_were_made": "Learned potentials (NEPs) cooled 6 melts of about 100 atoms (starting temperature 5300 to 6400 K) at 52 to 740 K/ps, at the stated density. Of several coolings of each, the amorphous one of lowest energy was annealed by the learned potential PET-MAD. The amorphous ones were 6 from NEP89. VASP, in r²SCAN+rVV10 without spin, then relaxed each glass's atoms at 0 K. Springs hindered gas molecules from forming while it was hot. The density is an input. So fast a quench leaves far more dangling bonds than a real film has, and the composition may really crystallise or unmix.", "cell": "Number 2 of 6. One cell's values scatter about the glass's.", "atoms_in_the_cell": {"B": 48, "C": 7, "N": 46}, "structure": {"method": "A learned potential's quench, last relaxed in r²SCAN+rVV10 by our DFT code.", "cubic_cell_side_angstrom": 8.729, "positions_angstrom": {"B": [[6.94, 2.01, 5.54], [5.38, 6.91, 2.94], [5.06, 5.44, 7.14], [6.66, 2.18, 1.15], [5.32, 7.46, 5.49], [8.54, 0.26, 8.46], [2.8, 6.24, 7.72], [1.5, 6.08, 1.16], [6.12, 4.85, 4.89], [3.27, 7.65, 1.78], [5.42, 1.89, 3.55], [4.23, 2.93, 1.88], [5.66, 3.41, 8.55], [3.32, 3.84, 7.88], [7.41, 8.69, 2.26], [8.51, 3.84, 5.51], [2.17, 4.46, 5.39], [5.5, 8.32, 0.83], [0.79, 4.66, 3.22], [8.0, 2.68, 7.74], [2.31, 0.16, 4.69], [0.42, 6.78, 7.91], [1.59, 2.49, 4.2], [3.81, 5.3, 1.57], [0.47, 0.79, 4.15], [8.53, 5.94, 5.28], [5.67, 4.21, 2.56], [4.91, 0.76, 2.41], [3.93, 1.43, 8.61], [1.63, 2.1, 8.08], [1.0, 4.52, 7.62], [6.8, 7.34, 7.75], [4.52, 8.06, 7.22], [0.25, 1.88, 1.21], [7.69, 3.13, 3.27], [6.23, 1.02, 7.66], [7.49, 7.94, 4.25], [4.78, 2.66, 6.36], [7.55, 5.81, 2.85], [7.42, 5.04, 7.45], [2.21, 8.54, 7.76], [0.02, 8.46, 6.32], [3.34, 6.44, 4.35], [3.89, 3.92, 4.48], [2.4, 1.18, 2.05], [1.98, 3.61, 1.49], [1.09, 7.13, 3.38], [8.3, 4.28, 1.01]], "C": [[0.97, 7.81, 1.87], [3.65, 0.79, 5.32], [4.9, 0.24, 5.77], [6.91, 1.93, 3.99], [4.95, 6.49, 4.4], [2.67, 2.99, 5.12], [6.26, 5.85, 0.83]], "N": [[0.8, 8.15, 7.66], [0.89, 0.58, 5.47], [2.29, 7.44, 4.2], [3.15, 7.56, 7.44], [4.62, 8.01, 2.14], [5.52, 6.9, 6.85], [4.98, 0.33, 8.32], [6.04, 4.84, 8.12], [3.34, 3.98, 1.42], [3.57, 2.06, 5.65], [4.39, 2.85, 7.9], [2.91, 6.32, 1.53], [5.75, 1.41, 6.27], [7.43, 4.97, 5.72], [2.19, 8.51, 1.61], [3.67, 5.18, 7.49], [5.61, 3.25, 1.34], [0.22, 5.9, 3.69], [1.97, 3.45, 7.84], [6.19, 7.13, 0.39], [6.81, 4.49, 3.46], [5.22, 5.57, 1.93], [0.36, 3.44, 3.99], [6.31, 0.74, 1.63], [0.99, 4.68, 1.73], [6.68, 2.29, 8.34], [1.82, 1.16, 3.56], [7.97, 2.64, 6.23], [7.89, 6.39, 7.65], [2.89, 5.07, 4.31], [7.93, 2.81, 1.73], [2.62, 1.11, 8.03], [7.76, 0.63, 3.71], [8.61, 8.71, 1.35], [6.94, 7.27, 3.04], [0.24, 1.72, 8.39], [7.52, 5.46, 1.38], [1.57, 2.29, 1.58], [8.38, 4.1, 8.17], [1.47, 5.87, 8.29], [5.05, 4.05, 5.63], [7.35, 0.02, 7.54], [4.66, 3.23, 3.35], [3.85, 1.53, 1.57], [0.92, 4.87, 6.04], [8.18, 7.42, 5.35]]}}, "density": {"method": "It's an input.", "g_per_cm3": 3.11}, "pressure": {"method": "The static pressure at that density, in r²SCAN+rVV10 by our DFT code.", "known_error": "It was within 1.5 GPa of VASP's in 19 films. It depends on the quench, and isn't a prediction of a deposited film's stress.", "caution": "Some of these results are doubtful; see the notes after them.", "gpa": 10.3, "notes_on_the_results": {"caution": ["At this density the quenched network is strongly compressed, so the values below aren't those of a film that is free of stress."]}}, "thermal_conductivity": {"method": "Calculated by the harmonic theory of Allen and Feldman, in r²SCAN+rVV10 without spin, by our plane-wave PAW DFT code. That relaxed the cell's atoms again at its volume, to 0.003 eV/Å, and found its force constants by perturbation theory, at 500 eV and the k-point (¼, ¼, ¼). They were interpolated to 4×4×4 wavevectors, with the long-ranged forces of the Born charges. A mode's diffusivity sums its couplings to the others by the heat flux, and we gave that sum's delta function a Gaussian's standard deviation of 2.6 meV, which is four spacings of the lower half of the modes. The modes have Bose–Einstein statistics, and the structure is frozen at every temperature. Anharmonicity, the long free paths of sound waves, any electrons' heat and a film's interfaces are left out.", "known_error": "It failed its check, and can read far too low. For 17 films of silicon nitride, silicon and carbon at room temperature, it gave a median 0.7 of the measured value, and 0.4 to 1.0 for eight in ten. It told them apart no better than one constant does. Hydrogenated silicon came out at a third of the measured value, and a bulk diamond-like carbon at under a tenth. Three carbon films read 0.8 to 1.5 at room temperature, and 0.4 to 0.9 at 100 K.", "cautions": ["Some of these results are doubtful; see the notes after them."], "at_300_k_w_per_m_k": 2.3, "along_x_y_and_z_at_300_k_w_per_m_k": [2.48, 2.67, 1.76], "by_temperature_w_per_m_k": {"100 K": 0.471, "150 K": 0.928, "200 K": 1.43, "250 K": 1.9, "300 K": 2.3, "400 K": 2.92, "500 K": 3.34, "600 K": 3.62}, "notes_on_the_results": {"cautions": ["In this cell, halving or doubling the Gaussian changes the value at 300 K by 10%.", "In this cell, halving or doubling the Gaussian changes the value at 100 K by 35%."]}}, "dielectric_response": {"method": "Perturbation theory in r²SCAN+rVV10 by our DFT code, on a shifted 2×2×2 mesh, with the ions' part from the harmonic modes at Γ. One soft mode can dominate that part in a cell.", "known_error": "These weren't checked against measurements, and defect levels in a quenched cell's gap can inflate them. In 16 cells the electronic constant was a median 7% above that of a method in VASP, and the static one 11%.", "electronic_dielectric_constant": 5.44, "static_dielectric_constant": 11.8, "mean_born_charges_e": {"B": 2.06, "C": -0.31, "N": -2.11}}, "run_times": ["r²SCAN+rVV10 relaxation, perturbation theory with a field and Allen–Feldman sums in our DFT code (101 atoms): 376 s on 16 vCPUs (AMD EPYC)."]}